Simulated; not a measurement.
{"formula": "Fe4IrAl5", "space_group": "Pmmm", "property": "magnetic ground state among collinear orders", "method": {"name": "r²SCAN", "program": "dft", "known_error": "On metals of V to Ni other than oxides and halides in our tests, it told rightly whether a magnet has a net moment or is an antiferromagnet in 82 of 96, made strong magnets' net moments 14% too large on average, and gave moments to 13 of 22 that have no magnetic order. Its competing phases and elements may have used any of our builds. Put on one zero, their energies agreed within 0.13 meV per atom in nine of ten, but about one magnetic run in fifty ended in another state."}, "notes": ["The moments are spins alone, and a site's is that within a sphere whose radius is about 0.4 of its atom's shortest bond.", "A label such as Fe1 counts that element's sites, in the structure's order.", "The values with spin–orbit coupling rest on a further run, with no atom moved and the spins started along c. All the others leave it out.", "r²SCAN puts the magnetic metals Cr, Fe and Co too low in energy beside many of their compounds, so one that has been made can seem unstable, most of all where that element is among its competing phases.", "Plain r²SCAN's moments in the antiferromagnetic metals that we tested were about right where the measured ones are large, but 1 to 2 μB too high where those are about 2 μB or less. Plain r²SCAN also gives moments, small or large, to many metals that have no magnetic order."], "caution": "Some of these results are doubtful; see the notes after them.", "structure": {"cell": {"a": 2.942, "b": 3.131, "c": 13.718}, "sites": [["Fe", "2q", 0, 0, 0.2127], ["Fe", "2q", 0, 0, 0.3958], ["Ir", "1a", 0, 0, 0], ["Al", "1h", 0.5, 0.5, 0.5], ["Al", "2t", 0.5, 0.5, 0.1075], ["Al", "2t", 0.5, 0.5, 0.3024]], "relaxed_in": "r²SCAN", "starting_structure": "a calculated one from the Alexandria database"}, "values": {"magnetic_order": "antiferromagnetic", "kind_of_order_is_decided_in_this_method": true, "net_moment_μB_per_formula_unit": 0.0, "site_moments_μB": {"Fe1": [2.02, -2.02], "Fe2": [2.18, -2.18]}, "with_spin_orbit": {"sizes_of_spin_moments_μB": {"Fe": {"from": 2.01, "to": 2.18}}}, "without_it_on_the_same_k_points": {"sizes_of_spin_moments_μB": {"Fe": {"from": 2.02, "to": 2.18}}}, "list_of_orders": [{"order": "the ground state's order (spins opposed in none of the Fe1–Fe2 pairs at 2.51 Å, all of the Fe2–Fe2 pairs at 2.86 Å, half of the Fe1–Fe1 pairs at 3.04 Å and all at 5.84 Å)", "energy_meV_per_magnetic_atom": -66}, {"order": "spins opposed in none of the Fe1–Fe2 pairs at 2.51 Å, all of the Fe2–Fe2 pairs at 2.86 Å, half of the Fe1–Fe1 pairs at 3.04 Å and none at 5.84 Å", "energy_meV_per_magnetic_atom": -61}, {"order": "spins opposed in none of the Fe1–Fe2 pairs at 2.51 Å, none of the Fe2–Fe2 pairs at 2.86 Å, all of the Fe1–Fe1 pairs at 3.04 Å and none at 5.84 Å", "energy_meV_per_magnetic_atom": -55}, {"order": "parallel spins", "energy_meV_per_magnetic_atom": 0}, {"order": "spins opposed in all of the Fe1–Fe2 pairs at 2.51 Å, all of the Fe2–Fe2 pairs at 2.86 Å, none of the Fe1–Fe1 pairs at 3.04 Å and all at 5.84 Å", "energy_meV_per_magnetic_atom": 120}]}, "ground_state": {"method": "r²SCAN", "program": "dft", "energy_above_hull_meV_per_atom": 76}, "notes_on_the_results": {"notes": ["By their coarse meshes of k-points, the list's energies can be several meV off.", "The crystal's relaxation began in space group P4/mmm with 10 atoms in the primitive cell, and didn't keep that symmetry.", "Spins are parallel out to 2.51 Å, and opposed in all of the Fe2–Fe2 pairs at 2.86 Å and in all of the Fe1–Fe1 pairs at 2.94 Å.", "This is the lowest state found from 42 collinear starts. The list's distances and energies, per Fe, are from rougher runs with fewer k-points, on one structure from earlier in the search, far from the final one. With the two compared states relaxed and with the full k-points, this state lies 79 meV per Fe below parallel spins. The list leaves out further states, from −47 up."]}}